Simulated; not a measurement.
{"series": "Ni(tmeda)Cl2* → Ni(CH3N(CH2)CH2CH2N(CH3)CH3)Cl2* + H* (tmeda is tetramethylethylenediamine, C6H16N2) on NiSi(111)", "what_changes": "the layer that covers the face", "about": "These values are gathered from the members' own records, and the series may have further members that aren't given here. A pair of members is compared in the methods that have both. The methods disagree on it if two put it in opposite orders, each by more than any stated margin, and it's otherwise too close to tell if one is within that margin. Signs are counted likewise. A percentage is null where the mean size is within the margin. Agreement between methods doesn't show that they're right.", "quantities": [{"quantity": "the top above the free molecule, in eV", "methods_and_checks": ["Plane-wave PAW DFT. rev-vdW-DF2 made the structures and vibrations, from starts that learned potentials proposed, and r²SCAN+rVV10, optB88-vdW and RPBE are single points on those structures. optB88-vdW is close kin to rev-vdW-DF2, so their agreement shows little. RPBE has no dispersion, so it binds large fragments too weakly, to the slab and to each other. A star marks what is adsorbed. Energies are electronic, with no zero-point energy unless they say so. PET-MAD ran with D3 dispersion. A covered cell keeps its whole layer, and no barrier to getting through that is counted. Against 15 barriers of small molecules on Ru, Rh, Ir and NiAl, derived from measurements (three are those of functionals that match molecular beams, one of them RPBE), the mean absolute error was 0.41 eV (46% of the mean size) in rev-vdW-DF2, 0.50 (55%) in r²SCAN+rVV10, 0.35 (39%) in optB88-vdW and 0.16 (18%) in RPBE. On average rev-vdW-DF2 put the 7 from the gas 0.56 eV (77%) too low, the 5 splittings on the surface 0.29 eV (31%) too low and the 3 recombinations 0.28 eV (22%) too high. In rev-vdW-DF2, 29 differences between them of over 0.2 eV (0.87 on average) were 58% off, and 86% had the right sign. So rev-vdW-DF2 missed our pass mark (0.2 eV and 25%, with differences under 50% off and 85% right in sign). RPBE met it. Trends between faces are barely tested. No measured case had a halogen, a precursor or a large ligand, or was on Mo or a silicide. That check is of clean faces. Among spectators only two values were checked, water's binding among O on Ru and CO's barrier to burning among O on Rh (with 0.44 of a layer, against the measured 0.5), and the mean absolute error was 0.18 eV (20% of the mean size) in rev-vdW-DF2, 0.33 (37%) in r²SCAN+rVV10, 0.18 (21%) in optB88-vdW and 0.27 (30%) in RPBE. These are too few for a pass."], "members": [{"member": "none", "optB88-vdW": -0.61, "RPBE": 1.44}, {"member": "H*, 4 in the cell, or 2.6 a nm²", "note": "On the lowest proposed path DFT couldn't converge this step's saddle, so the barrier is only an estimate, which may be too high or too low. Its own record lists doubts.", "r²SCAN+rVV10": 0.88, "RPBE": 2.38}, {"member": "N(CH3)2*, 4 in the cell, or 2.6 a nm²", "note": "Its own record lists doubts.", "rev-vdW-DF2": 0.35, "r²SCAN+rVV10": 0.63, "optB88-vdW": 0.18, "RPBE": 2.96}, {"member": "Si*, 4 in the cell, or 2.6 a nm²", "note": "Its own record lists doubts.", "rev-vdW-DF2": 0.07, "r²SCAN+rVV10": 0.7, "optB88-vdW": 0.0, "RPBE": 1.73}, {"member": "I*, 6 in the cell, or 3.9 a nm²", "note": "Its own record lists doubts.", "rev-vdW-DF2": 0.28, "r²SCAN+rVV10": 0.7, "optB88-vdW": 0.16, "RPBE": 2.49}, {"member": "CH3*, 8 in the cell, or 5.2 a nm²", "note": "Its own record lists doubts. ", "rev-vdW-DF2": 1.45, "r²SCAN+rVV10": 1.8, "optB88-vdW": 1.31, "RPBE": 3.18}, {"member": "Cl*, 8 in the cell, or 5.2 a nm²", "note": "Its own record lists doubts. ", "rev-vdW-DF2": 0.71, "r²SCAN+rVV10": 1.19, "optB88-vdW": 0.62, "RPBE": 3.25}, {"member": "Ni*, 12 in the cell, or 7.8 a nm²", "note": "Its own record lists doubts.", "rev-vdW-DF2": -1.7, "r²SCAN+rVV10": -1.69, "optB88-vdW": -1.75, "RPBE": 0.29}]}]}